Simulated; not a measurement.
{"formula": "Ag2CoScF7", "space_group": "Imma", "property": "Bader charges", "method": {"name": "r²SCAN+U (U = 2.3 eV on Co), with Bader's analysis of the density", "program": "our DFT code", "known_error": "In our tests on over 100 crystals, our DFT code's and VASP's mean charges of an element differed by 0.01 e in the median, and by about 0.3 e at most, in perchlorates, where our DFT code's match a calculation with all the electrons."}, "notes": ["A Bader charge is not an oxidation state: in a salt it's usually smaller, and in an alloy it also counts how the atoms share the space.", "Our own script averages the atoms' charges, and gives any maximum of the density on a bond between two like atoms of a non-metal or metalloid to those atoms.", "The remaining notes are on the crystal's structure and ground state.", "In our tests on five chlorides and bromides, the gap in r²SCAN with a U was up to 1.5 eV too narrow. We have tested no fluoride, whose gap may be several eV too narrow.", "r²SCAN+U can choose the wrong magnetic order, or give one to a crystal that really has none."], "structure": {"cell": {"a": 7.486, "b": 10.544, "c": 7.804}, "sites": [["Ag", "4a", 0, 0, 0], ["Ag", "4c", 0.25, 0.25, 0.25], ["Co", "4d", 0.25, 0.25, 0.75], ["Sc", "4b", 0, 0, 0.5], ["F", "4e", 0, 0.25, 0.8369], ["F", "8h", 0, 0.0941, 0.271], ["F", "16j", 0.1982, 0.1186, 0.5646]], "relaxed_in": "r²SCAN+U (U = 2.3 eV on Co)", "starting_structure": "a calculated one from the Materials Cloud three-dimensional crystals database, as copied in the data set Massive Atomic Diversity"}, "values": {"mean_charges_e": {"Ag": 0.81, "Co": 1.56, "Sc": 2.25, "F": -0.78}, "mean_basin_volumes_Å3": {"Ag": 20.0, "Co": 9.0, "Sc": 8.1, "F": 13.8}}, "ground_state": {"method": "r²SCAN+U", "program": "our DFT code", "energy_above_hull_meV_per_atom": 19, "magnetic_order": "antiferromagnetic"}, "run_times": {"this_property": ["Our DFT code, r²SCAN+U single point with Bader charges (22 atoms, 5×5×5 k-mesh, spin-polarised): 44 s on 16 vCPUs (AMD EPYC)."]}}